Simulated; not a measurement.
{"series": "Cl on the dangling bonds in a stack of SiO₂ on Si(001) (model 2)", "what_changes": "the site", "about": "These values are gathered from the members' own records, and the series may have further members that aren't given here. A pair of members is compared in the methods that have both. The methods disagree on it if two put it in opposite orders, each by more than any stated margin, and it's otherwise too close to tell if one is within that margin. Signs are counted likewise. A percentage is null where the mean size is within the margin. Agreement between methods doesn't show that they're right.", "quantities": [{"quantity": "the binding energy against the free atoms or radicals, in eV, with the Fermi level at mid-gap in Si", "methods_and_checks": ["Plane-wave PAW DFT, with waves that fade out about a cutoff of 510 eV and end at 561, the one k-point (¼, ¼, ¼) and 0.01 eV of Gaussian smearing. The meta-GGA r²SCAN and the screened hybrid HSE06 each relaxed all the atoms, at a fixed lattice. The learned potential PET-MAD proposed the forms. Each defect is in its lowest held charge, and a group such as OH is whole unless a note says otherwise. A layer's band edges are calculated apart, in the same functional on a k-mesh, and lined up by the potential at its inner atoms. They are the bulk material's, and lack a thin layer's confinement, though a monolayer's are those of the lone sheet. A crystal's have r²SCAN's shift from spin–orbit coupling, which nothing else has, and a glass's lie in the tails of its bands. Against 10 measured activation energies of H₂'s reaction with dangling bonds and of the H's loss, with zero-point terms, HSE06 was 0.35 eV off on average (16% of their size). That missed our marks, but beat predicting no change between like cases. The others' mean misses were: HISS 0.36 eV (17%), r²SCAN 0.39 eV (18%). At the Si and Ge of a channel, its barriers counted from H₂ in the gas were on average 0.33 eV too low (21%), and its energies to free an H atom 0.48 eV too high (18%). Some of the measured barriers count from H₂ dissolved in the oxide, which could move that first error by 0.1 eV (6%) either way. Those are all in Si, SiGe, SiC or SiO₂, and no other material's, passivant's or step's energy was checked. r²SCAN's anharmonic X–H stretches were on average 2.6% from 12 measured ones, some of them on free surfaces. That failed our check, as it did no better between like cases than predicting no change. Against 10 measured levels of dangling bonds at Si and SiC under SiO₂, HSE06 was 0.58 eV off on average (28% of the gap). That failed our check, as it did no better between like cases than predicting no change. On Si its +1/0 levels were on average 0.31 eV too low (28%), and its 0/−1 levels 0.13 eV too high (12%). On SiC those of a C adatom over a second-layer C, which may not be the measured centre, were 2.01 eV too high (62%). Against 46 measured levels of main-group defects in bulk crystals, placed in the middle of such stacks' channels, HSE06 gave a value for 43, and was 0.13 eV off on average (7% of the gap). That missed our marks, but beat predicting no change between like cases. Against 24 measured levels of transition metals placed likewise, HSE06 was 0.18 eV off on average (13% of the gap). That passed our check. Against 9 measured levels in insulators, which are less surely assigned, HSE06 gave a value for 7, and was 0.54 eV off on average (8% of the insulator's calculated gap), mostly too low. That missed our marks, but beat predicting no change between like cases. Against 36 measured valence offsets at insulators, HSE06 was 0.73 eV off on average (36% of their size), mostly too low. That missed our marks, but beat predicting no change between like cases. HSE06's isotropic hyperfine couplings were a median of 22% from 9 measured ones. That missed our marks, but beat predicting no change between like cases. For SiO₂ on Si(001) (model 2), the HSE06 barrier for holes from Si into amorphous SiO₂, as a mean over its interfaces, is 0.73 eV (16%) under the median of 4 laboratories' measurements. For SiO₂ on Si(001) (model 2), the HSE06 barrier for electrons from the valence edge of Si into amorphous SiO₂, as a mean over its interfaces, is 0.51 eV (12%) under the median of 2 laboratories' measurements. "], "members": [{"member": "a dangling bond on Si, backed by three O, at H141, 2.6 Å into the amorphous SiO₂ from interface 1, Si(001) under SiO₂", "note": "The stack was built round an H atom at this site, so a larger passivant may have less room than one that was there as the insulator grew.", "HSE06": 4.49, "HISS": 4.63, "r²SCAN": 4.62}, {"member": "a dangling bond on Si, backed by two O and one Si, at H134, 0.9 Å into the amorphous SiO₂ from interface 1, Si(001) under SiO₂", "note": "At mid-gap HSE06 has the charge +1 when bare, and 0 with the passivant. The stack was built round an H atom at this site, so a larger passivant may have less room than one that was there as the insulator grew. Bare: In HSE06's charge +1 every held start rebonded, so that the defect left the site at which it was made, or spread into the glass. A level to a charge that stayed includes that rearrangement, which needn't be undone when the carrier returns. Bare: In r²SCAN charge 0 lies 1.61 eV lower, by its relaxation alone, once the defect has moved to a site nearby, which isn't counted here. Bare: In r²SCAN charge −1 lies 1.92 eV lower, by its relaxation alone, once the defect has moved to a site nearby, which isn't counted here.", "HSE06": 3.1, "HISS": 3.07, "r²SCAN": 3.29}], "agreement": {"margin": 0.05, "all methods": {"on_each_member's_sign": {"agree": 2, "disagree": 0}, "on_each_pair's_order": {"agree": 1, "disagree": 0}}, "HISS against HSE06": {"on_each_member's_sign": {"agree": 2, "disagree": 0}, "on_each_pair's_order": {"agree": 1, "disagree": 0}, "mean_difference": 0.055, "mean_absolute_difference_as_percent_of_the_mean_size": 2.2, "mean_absolute_difference_in_changes_between_members_as_percent_of_their_mean_size": 12.2}, "r²SCAN against HSE06": {"on_each_member's_sign": {"agree": 2, "disagree": 0}, "on_each_pair's_order": {"agree": 1, "disagree": 0}, "mean_difference": 0.16, "mean_absolute_difference_as_percent_of_the_mean_size": 4.2, "mean_absolute_difference_in_changes_between_members_as_percent_of_their_mean_size": 4.3}}}, {"quantity": "the energy that passivation takes up, in eV, with atoms exchanged with their elements and the Fermi level at mid-gap in Si", "methods_and_checks": ["Plane-wave PAW DFT, with waves that fade out about a cutoff of 510 eV and end at 561, the one k-point (¼, ¼, ¼) and 0.01 eV of Gaussian smearing. The meta-GGA r²SCAN and the screened hybrid HSE06 each relaxed all the atoms, at a fixed lattice. The learned potential PET-MAD proposed the forms. Each defect is in its lowest held charge, and a group such as OH is whole unless a note says otherwise. A layer's band edges are calculated apart, in the same functional on a k-mesh, and lined up by the potential at its inner atoms. They are the bulk material's, and lack a thin layer's confinement, though a monolayer's are those of the lone sheet. A crystal's have r²SCAN's shift from spin–orbit coupling, which nothing else has, and a glass's lie in the tails of its bands. Against 10 measured activation energies of H₂'s reaction with dangling bonds and of the H's loss, with zero-point terms, HSE06 was 0.35 eV off on average (16% of their size). That missed our marks, but beat predicting no change between like cases. The others' mean misses were: HISS 0.36 eV (17%), r²SCAN 0.39 eV (18%). At the Si and Ge of a channel, its barriers counted from H₂ in the gas were on average 0.33 eV too low (21%), and its energies to free an H atom 0.48 eV too high (18%). Some of the measured barriers count from H₂ dissolved in the oxide, which could move that first error by 0.1 eV (6%) either way. Those are all in Si, SiGe, SiC or SiO₂, and no other material's, passivant's or step's energy was checked. r²SCAN's anharmonic X–H stretches were on average 2.6% from 12 measured ones, some of them on free surfaces. That failed our check, as it did no better between like cases than predicting no change. Against 10 measured levels of dangling bonds at Si and SiC under SiO₂, HSE06 was 0.58 eV off on average (28% of the gap). That failed our check, as it did no better between like cases than predicting no change. On Si its +1/0 levels were on average 0.31 eV too low (28%), and its 0/−1 levels 0.13 eV too high (12%). On SiC those of a C adatom over a second-layer C, which may not be the measured centre, were 2.01 eV too high (62%). Against 46 measured levels of main-group defects in bulk crystals, placed in the middle of such stacks' channels, HSE06 gave a value for 43, and was 0.13 eV off on average (7% of the gap). That missed our marks, but beat predicting no change between like cases. Against 24 measured levels of transition metals placed likewise, HSE06 was 0.18 eV off on average (13% of the gap). That passed our check. Against 9 measured levels in insulators, which are less surely assigned, HSE06 gave a value for 7, and was 0.54 eV off on average (8% of the insulator's calculated gap), mostly too low. That missed our marks, but beat predicting no change between like cases. Against 36 measured valence offsets at insulators, HSE06 was 0.73 eV off on average (36% of their size), mostly too low. That missed our marks, but beat predicting no change between like cases. HSE06's isotropic hyperfine couplings were a median of 22% from 9 measured ones. That missed our marks, but beat predicting no change between like cases. For SiO₂ on Si(001) (model 2), the HSE06 barrier for holes from Si into amorphous SiO₂, as a mean over its interfaces, is 0.73 eV (16%) under the median of 4 laboratories' measurements. For SiO₂ on Si(001) (model 2), the HSE06 barrier for electrons from the valence edge of Si into amorphous SiO₂, as a mean over its interfaces, is 0.51 eV (12%) under the median of 2 laboratories' measurements. "], "members": [{"member": "a dangling bond on Si, backed by three O, at H141, 2.6 Å into the amorphous SiO₂ from interface 1, Si(001) under SiO₂", "note": "The stack was built round an H atom at this site, so a larger passivant may have less room than one that was there as the insulator grew.", "HSE06": -3.18, "HISS": -3.42, "r²SCAN": -3.32}, {"member": "a dangling bond on Si, backed by two O and one Si, at H134, 0.9 Å into the amorphous SiO₂ from interface 1, Si(001) under SiO₂", "note": "At mid-gap HSE06 has the charge +1 when bare, and 0 with the passivant. The stack was built round an H atom at this site, so a larger passivant may have less room than one that was there as the insulator grew. Bare: In HSE06's charge +1 every held start rebonded, so that the defect left the site at which it was made, or spread into the glass. A level to a charge that stayed includes that rearrangement, which needn't be undone when the carrier returns. Bare: In r²SCAN charge 0 lies 1.61 eV lower, by its relaxation alone, once the defect has moved to a site nearby, which isn't counted here. Bare: In r²SCAN charge −1 lies 1.92 eV lower, by its relaxation alone, once the defect has moved to a site nearby, which isn't counted here.", "HSE06": -1.79, "HISS": -1.87, "r²SCAN": -1.99}], "agreement": {"margin": 0.05, "all methods": {"on_each_member's_sign": {"agree": 2, "disagree": 0}, "on_each_pair's_order": {"agree": 1, "disagree": 0}}, "HISS against HSE06": {"on_each_member's_sign": {"agree": 2, "disagree": 0}, "on_each_pair's_order": {"agree": 1, "disagree": 0}, "mean_difference": -0.16, "mean_absolute_difference_as_percent_of_the_mean_size": 6.4, "mean_absolute_difference_in_changes_between_members_as_percent_of_their_mean_size": 11.5}, "r²SCAN against HSE06": {"on_each_member's_sign": {"agree": 2, "disagree": 0}, "on_each_pair's_order": {"agree": 1, "disagree": 0}, "mean_difference": -0.17, "mean_absolute_difference_as_percent_of_the_mean_size": 6.8, "mean_absolute_difference_in_changes_between_members_as_percent_of_their_mean_size": 4.3}}}]}